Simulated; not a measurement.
{"series": "Sr on Zn in ZnO", "what_changes": "the dopant's concentration, and with it the shape of its ordered array", "about": "These values are gathered from the members' own records, and the series may have further members that aren't given here. A pair of members is compared in the methods that have both. The methods disagree on it if two put it in opposite orders, each by more than any stated margin, and it's otherwise too close to tell if one is within that margin. Signs are counted likewise. A percentage is null where the mean size is within the margin. Agreement between methods doesn't show that they're right.", "quantities": [{"quantity": "free electrons for each dopant, with holes negative", "methods_and_checks": ["Plane-wave PAW calculations in VASP 6.6.1 (our patched build) of ordered supercells with the undoped lattice, on r²SCAN's structures (with rVV10 in a layered host), with no spin–orbit coupling. Our own script unfolds their bands onto the host's."], "members": [{"member": "1.39% of the Zn sites (5.9×10²⁰ cm⁻³)", "r²SCAN": 0.0, "TASK": 0.0, "LAK": 0.0}, {"member": "2.78% of the Zn sites (1.2×10²¹ cm⁻³)", "HSE06": 0.0, "r²SCAN": 0.0, "TASK": 0.0, "LAK": 0.0}, {"member": "6.25% of the Zn sites (2.6×10²¹ cm⁻³)", "HSE06": 0.0, "r²SCAN": 0.0, "TASK": 0.0, "LAK": 0.0}], "agreement": {"margin": 0.15, "all methods": {"on_each_member's_sign": {"agree": 0, "disagree": 0, "too_close_to_tell": 3}, "on_each_pair's_order": {"agree": 0, "disagree": 0, "too_close_to_tell": 3}}, "TASK against r²SCAN": {"on_each_member's_sign": {"agree": 0, "disagree": 0, "too_close_to_tell": 3}, "on_each_pair's_order": {"agree": 0, "disagree": 0, "too_close_to_tell": 3}, "mean_difference": 0.0, "mean_absolute_difference_as_percent_of_the_mean_size": null, "mean_absolute_difference_in_changes_between_members_as_percent_of_their_mean_size": null}, "LAK against r²SCAN": {"on_each_member's_sign": {"agree": 0, "disagree": 0, "too_close_to_tell": 3}, "on_each_pair's_order": {"agree": 0, "disagree": 0, "too_close_to_tell": 3}, "mean_difference": 0.0, "mean_absolute_difference_as_percent_of_the_mean_size": null, "mean_absolute_difference_in_changes_between_members_as_percent_of_their_mean_size": null}, "HSE06 against r²SCAN": {"on_each_member's_sign": {"agree": 0, "disagree": 0, "too_close_to_tell": 2}, "on_each_pair's_order": {"agree": 0, "disagree": 0, "too_close_to_tell": 1}, "mean_difference": 0.0, "mean_absolute_difference_as_percent_of_the_mean_size": null, "mean_absolute_difference_in_changes_between_members_as_percent_of_their_mean_size": null}}}, {"quantity": "the gap between the cell's own filled and empty bands, at the undoped lattice, in eV", "methods_and_checks": ["Plane-wave PAW calculations in VASP 6.6.1 (our patched build) of ordered supercells with the undoped lattice, on r²SCAN's structures (with rVV10 in a layered host), with no spin–orbit coupling. Our own script unfolds their bands onto the host's. It's over the k-points that were run, and counts the dopant's own bands. It's negative where they overlap, and isn't given where the carriers are clearly free or a band is partly filled."], "members": [{"member": "1.39% of the Zn sites (5.9×10²⁰ cm⁻³)", "r²SCAN": 1.269, "TASK": 2.104, "LAK": 1.5}, {"member": "2.78% of the Zn sites (1.2×10²¹ cm⁻³)", "HSE06": 2.587, "r²SCAN": 1.308, "TASK": 2.143, "LAK": 1.54}, {"member": "6.25% of the Zn sites (2.6×10²¹ cm⁻³)", "HSE06": 2.615, "r²SCAN": 1.342, "TASK": 2.168, "LAK": 1.57}], "agreement": {"margin": 0.01, "all methods": {"on_each_member's_sign": {"agree": 3, "disagree": 0}, "on_each_pair's_order": {"agree": 3, "disagree": 0}}, "TASK against r²SCAN": {"on_each_member's_sign": {"agree": 3, "disagree": 0}, "on_each_pair's_order": {"agree": 3, "disagree": 0}, "mean_difference": 0.832, "mean_absolute_difference_as_percent_of_the_mean_size": 63.7, "mean_absolute_difference_in_changes_between_members_as_percent_of_their_mean_size": 12.3}, "LAK against r²SCAN": {"on_each_member's_sign": {"agree": 3, "disagree": 0}, "on_each_pair's_order": {"agree": 3, "disagree": 0}, "mean_difference": 0.23, "mean_absolute_difference_as_percent_of_the_mean_size": 17.6, "mean_absolute_difference_in_changes_between_members_as_percent_of_their_mean_size": 5.5}, "HSE06 against r²SCAN": {"on_each_member's_sign": {"agree": 2, "disagree": 0}, "on_each_pair's_order": {"agree": 1, "disagree": 0}, "mean_difference": 1.28, "mean_absolute_difference_as_percent_of_the_mean_size": 96.3, "mean_absolute_difference_in_changes_between_members_as_percent_of_their_mean_size": 17.6}}}, {"quantity": "the change in the gap between the host's band edges, at the undoped lattice, in eV", "methods_and_checks": ["Plane-wave PAW calculations in VASP 6.6.1 (our patched build) of ordered supercells with the undoped lattice, on r²SCAN's structures (with rVV10 in a layered host), with no spin–orbit coupling. Our own script unfolds their bands onto the host's. None of these functionals has the carriers' dynamical screening, which narrows a real doped crystal's gap, and only the hybrid has part of their exchange. The gap's narrowing by carriers missed our check: for Si in β-Ga₂O₃ and Zn in GaAs, HSE06 gave only about 12% of that inferred from measurements, and the meta-GGAs about 5%. For 11 isovalent dopants in tetrahedral hosts and In₂O₃, HSE06's change of gap, with the lattice free, always had the measured sign, and a median error of 0.02 eV, or 18% (15 to 34% in the meta-GGAs). It missed our check on the differences between one host's dopants. The array's shape matters. For 147 dopants in two shapes of cell, scaled to one concentration, r²SCAN's change of gap differed by a median of 0.012 eV (28% of it), and for one in ten by over 0.04 eV, or more than its own size. The edges are the host's own, at Γ and at Γ, and each is the mean of any states that the dopant splits, at one k-point of the cell. Its own states, a split-off one or another valley may lie further into the gap."], "members": [{"member": "1.39% of the Zn sites (5.9×10²⁰ cm⁻³)", "r²SCAN": 0.039, "TASK": 0.041, "LAK": 0.04}, {"member": "2.78% of the Zn sites (1.2×10²¹ cm⁻³)", "HSE06": 0.073, "r²SCAN": 0.075, "TASK": 0.075, "LAK": 0.076}, {"member": "6.25% of the Zn sites (2.6×10²¹ cm⁻³)", "HSE06": 0.101, "r²SCAN": 0.11, "TASK": 0.1, "LAK": 0.106}], "agreement": {"margin": 0.01, "all methods": {"on_each_member's_sign": {"agree": 3, "disagree": 0}, "on_each_pair's_order": {"agree": 3, "disagree": 0}}, "TASK against r²SCAN": {"on_each_member's_sign": {"agree": 3, "disagree": 0}, "on_each_pair's_order": {"agree": 3, "disagree": 0}, "mean_difference": -0.00267, "mean_absolute_difference_as_percent_of_the_mean_size": 5.4, "mean_absolute_difference_in_changes_between_members_as_percent_of_their_mean_size": 16.9}, "LAK against r²SCAN": {"on_each_member's_sign": {"agree": 3, "disagree": 0}, "on_each_pair's_order": {"agree": 3, "disagree": 0}, "mean_difference": -0.000667, "mean_absolute_difference_as_percent_of_the_mean_size": 2.7, "mean_absolute_difference_in_changes_between_members_as_percent_of_their_mean_size": 7.0}, "HSE06 against r²SCAN": {"on_each_member's_sign": {"agree": 2, "disagree": 0}, "on_each_pair's_order": {"agree": 1, "disagree": 0}, "mean_difference": -0.0055, "mean_absolute_difference_as_percent_of_the_mean_size": 5.9, "mean_absolute_difference_in_changes_between_members_as_percent_of_their_mean_size": 20.0}}}, {"quantity": "the change in the gap once the lattice is free, in eV", "methods_and_checks": ["Plane-wave PAW calculations in VASP 6.6.1 (our patched build) of ordered supercells with the undoped lattice, on r²SCAN's structures (with rVV10 in a layered host), with no spin–orbit coupling. Our own script unfolds their bands onto the host's. None of these functionals has the carriers' dynamical screening, which narrows a real doped crystal's gap, and only the hybrid has part of their exchange. The gap's narrowing by carriers missed our check: for Si in β-Ga₂O₃ and Zn in GaAs, HSE06 gave only about 12% of that inferred from measurements, and the meta-GGAs about 5%. For 11 isovalent dopants in tetrahedral hosts and In₂O₃, HSE06's change of gap, with the lattice free, always had the measured sign, and a median error of 0.02 eV, or 18% (15 to 34% in the meta-GGAs). It missed our check on the differences between one host's dopants. The array's shape matters. For 147 dopants in two shapes of cell, scaled to one concentration, r²SCAN's change of gap differed by a median of 0.012 eV (28% of it), and for one in ten by over 0.04 eV, or more than its own size. The edges are the host's own, at Γ and at Γ, and each is the mean of any states that the dopant splits, at one k-point of the cell. Its own states, a split-off one or another valley may lie further into the gap. To that is added the undoped host's change of gap, in r²SCAN, under the strain that would free the doped cell."], "members": [{"member": "1.39% of the Zn sites (5.9×10²⁰ cm⁻³)", "r²SCAN": 0.029, "TASK": 0.031, "LAK": 0.03}, {"member": "2.78% of the Zn sites (1.2×10²¹ cm⁻³)", "HSE06": 0.052, "r²SCAN": 0.054, "TASK": 0.054, "LAK": 0.055}, {"member": "6.25% of the Zn sites (2.6×10²¹ cm⁻³)", "HSE06": 0.04, "r²SCAN": 0.05, "TASK": 0.04, "LAK": 0.046}], "agreement": {"margin": 0.01, "all methods": {"on_each_member's_sign": {"agree": 3, "disagree": 0}, "on_each_pair's_order": {"agree": 1, "disagree": 0, "too_close_to_tell": 2}}, "TASK against r²SCAN": {"on_each_member's_sign": {"agree": 3, "disagree": 0}, "on_each_pair's_order": {"agree": 1, "disagree": 0, "too_close_to_tell": 2}, "mean_difference": -0.00267, "mean_absolute_difference_as_percent_of_the_mean_size": 9.0, "mean_absolute_difference_in_changes_between_members_as_percent_of_their_mean_size": 48.0}, "LAK against r²SCAN": {"on_each_member's_sign": {"agree": 3, "disagree": 0}, "on_each_pair's_order": {"agree": 2, "disagree": 0, "too_close_to_tell": 1}, "mean_difference": -0.000667, "mean_absolute_difference_as_percent_of_the_mean_size": 4.5, "mean_absolute_difference_in_changes_between_members_as_percent_of_their_mean_size": 20.0}, "HSE06 against r²SCAN": {"on_each_member's_sign": {"agree": 2, "disagree": 0}, "on_each_pair's_order": {"agree": 0, "disagree": 0, "too_close_to_tell": 1}, "mean_difference": -0.006, "mean_absolute_difference_as_percent_of_the_mean_size": 11.5, "mean_absolute_difference_in_changes_between_members_as_percent_of_their_mean_size": null}}}, {"quantity": "the lattice's mean linear strain over the dopants' density, in Å³", "methods_and_checks": ["r²SCAN in VASP 6.6.1 (our patched build): the stress of an ordered supercell, relaxed at the undoped lattice, over the host's stiffness. Against measured lattices, for 17 dopants in Si, Ge, diamond, GaAs, GaSb and two oxides, the median error in the strain over the dopants' density was 0.25 Å³, or 9%, with every sign right, which passed our check. In those oxides, Nb's in SrTiO₃ was 1% too large, and Sn's in In₂O₃ 37% too small. It has no layered host."], "members": [{"member": "1.39% of the Zn sites (5.9×10²⁰ cm⁻³)", "r²SCAN": 4.37}, {"member": "2.78% of the Zn sites (1.2×10²¹ cm⁻³)", "r²SCAN": 4.49}, {"member": "6.25% of the Zn sites (2.6×10²¹ cm⁻³)", "r²SCAN": 4.58}]}]}